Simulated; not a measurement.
{"formula": "ScAlF6", "space_group": "Fm-3m", "property": "large polarons", "method": {"name": "r²SCAN, by Fröhlich's model and Feynman's solution of it, from the band masses, the Born charges and the vibrations at Γ", "program": "dft", "known_error": "In our tests on six simple semiconductors and halides, the electrons' coupling lay within 20% of the value that follows from measurements in five (listed by Devreese, arXiv:cond-mat/0004497) and was half of it in CuCl (whose measured phonon we took from memory), and holes, edges of d or f bands and compounds of Pb, Bi or Po weren't tested."}, "notes": ["Masses are in electron masses, at the polar phonons' energy from each band edge, and α is the Fröhlich coupling. The model leaves out short-range forces, which can trap a carrier whatever its α.", "The remaining notes are on the crystal's structure and ground state.", "The gap of a halide in r²SCAN is typically 25 to 35% too narrow, by our tests."], "caution": "Some of these results are doubtful; see the notes after them.", "values": {"electron_frohlich_coupling": null, "electron_polaron_binding_meV": null, "electron_polaron_mass_m_e": null, "hole_frohlich_coupling": null, "hole_polaron_binding_meV": null, "hole_polaron_mass_m_e": null, "mean_longitudinal_polar_phonon_meV": null}, "structure": {"cell": {"a": 7.626}, "sites": [["Sc", "4a", 0, 0, 0], ["Al", "4b", 0.5, 0.5, 0.5], ["F", "24e", 0.2636, 0, 0]], "relaxed_in": "r²SCAN", "starting_structure": "a calculated one, made by putting other elements into a structure from the Materials Project or the Crystallography Open Database and relaxing it with the learned potential PET-OMat"}, "ground_state": {"method": "r²SCAN", "program": "dft", "energy_above_hull_meV_per_atom": 0, "magnetic_order": "none"}, "notes_on_the_results": {"notes": ["A vibration at Γ is imaginary, at 36i cm⁻¹, so the crystal would distort. That vibration's kinetic energy is 100% F.", "ε∞ is 2.00. What follows is for the undistorted crystal, and leaves out any vibration that stays imaginary with the long wave's own field. By the others, 1/ε∞ − 1/ε₀, as a mean over directions, is 0.326. The longitudinal polar modes that screen most lie between 43 and 93 meV. Of all this, only ε∞ counts as a value.", "Electrons, at Γ: the conductivity mass is 10, and α uses ⟨√m⟩² = 11, over 3 bands. Summed over the polar modes, α is 15.12, and with a mean phonon of 72 meV the length √(ħ/2mω) is 2.2 Å. The polaron is bound by 1950 meV, and its mass is 9400. The bands' mixing, which is left out, would make the polaron heavier. By direction and band, the masses run from about 5.3 to 83 or more, so one mass stands for them only roughly. The polaron's binding and mass are unsure, since so strongly coupled a carrier may well trap itself and hop, which a large polaron's model doesn't describe. None of these numbers for the electrons counts as a value, since the crystal would distort.", "Holes, at Γ: the conductivity mass is 3.5, and α uses ⟨√m⟩² = 4.4, over 3 bands. Summed over the polar modes, α is 9.54, and with a mean phonon of 72 meV the length √(ħ/2mω) is 3.5 Å. The polaron is bound by 904 meV, and its mass is 520. With the band's anisotropy, the coupling is taken to add to the polaron's mass as α = 10.53 would in a round band. The bands' mixing, which is left out, would make the polaron heavier. By direction and band, the masses run from about 2.0 to 54 or more, so one mass stands for them only roughly. The polaron's binding and mass are unsure, since so strongly coupled a carrier may well trap itself and hop, which a large polaron's model doesn't describe. None of these numbers for the holes counts as a value, since the crystal would distort."]}, "run_times": {"this_property": ["r²SCAN DFPT Γ-point phonons, permittivity and Born charges with their ground state (8 atoms, 5×5×5 k-mesh, further k-points of its own for the field's response): 23 s on 4 vCPUs (AMD EPYC).", "r²SCAN single point with band energies (8 atoms, 5×5×5 k-mesh, bands at 49 k-points): 7 s on 4 vCPUs (AMD EPYC).", "Together these used 2.0 vCPU-minutes."]}}